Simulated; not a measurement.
{"formula": "La2Al2Si", "space_group": "Cmcm", "property": "plasma frequency and Fermi velocity", "method": {"name": "r²SCAN", "program": "The DFT code and BoltzTraP2 26.3.1", "known_error": "In our tests on 28 metals, its plasma frequencies missed the measured ones by 13% in the median and were mostly too high, most of all in the magnets Fe and FeSn, at 1.7 and 2.6 times the measured."}, "notes": ["BoltzTraP2 interpolated the bands from 1076 irreducible k-points. The sums over the Fermi surface are at 300 K, without spin–orbit coupling. The plasma frequency is Drude's, unscreened. All electrons are taken to have one mean free path λ, which isn't calculated. Correlations that make electrons heavier are left out.", "These are the figures of the magnetic order that is given, and can change much with that order.", "The remaining notes are on the crystal's structure and ground state.", "r²SCAN can give a metal moments that are too large, or that the real one lacks, and can choose the wrong order."], "caution": "The crystal's structure or ground state is in some doubt; see the notes after the results.", "values": {"plasma_frequency_eV": 2.72, "rms_fermi_velocity_1e5_m_per_s": 4.26, "resistivity_times_mean_free_path_1e-16_ohm_m2": 29.4, "lowest_plasma_frequency_eV": 1.76, "highest_plasma_frequency_eV": 3.78, "resistivity_times_mean_free_path_along_best_axis_1e-16_ohm_m2": 15.4, "resistivity_times_mean_free_path_along_worst_axis_1e-16_ohm_m2": 68.4, "spin_polarisation_of_current_percent": 27}, "structure": {"cell": {"a": 4.138, "b": 27.021, "c": 4.576}, "sites": [["La", "4c", 0, 0.0754, 0.25], ["La", "4c", 0, 0.7055, 0.25], ["Al", "4c", 0, 0.3805, 0.25], ["Al", "4c", 0, 0.4764, 0.25], ["Si", "4c", 0, 0.8276, 0.25]], "relaxed_in": "r²SCAN", "starting_structure": "a calculated one, made by putting other elements into a structure from the Materials Project or the Crystallography Open Database and relaxing it with the learned potential PET-OMat"}, "ground_state": {"method": "r²SCAN", "program": "dft", "energy_above_hull_meV_per_atom": 3, "magnetic_order": "ferromagnetic", "kind_of_order_is_decided_in_this_method": false}, "notes_on_the_results": {"notes": ["The plasma frequency is 3.78 eV along a, 2.20 along c and 1.76 along b, with a root mean square of 2.72.", "The resistivity times λ is 15.4 × 10⁻¹⁶ Ω m² along a, 43.9 along c and 68.4 along b, with a harmonic mean of 29.4.", "The mean plasma frequency is 2.17 eV for the majority spin and 1.65 eV for the minority spin, which add in squares. In these sums the two spins have 0.23 and 0.17 states per eV and atom, with root-mean-square velocities of 4.48 and 3.96 × 10⁵ m/s. With one relaxation time, the current's spin polarisation is 27%, in favour of the majority spin.", "The remaining notes are on the crystal's structure and ground state.", "The magnetic order is undecided, since the lowest states are too close to rank with confidence."]}, "run_times": {"this_property": ["r²SCAN single point with band energies, 7 runs (10 atoms, 432 k-points, spin-polarised): from 26 s (bands at 429 k-points) to 58 s (bands at 1,076 k-points) on 16 vCPUs (AMD EPYC), summing to 5.0 min.", "BoltzTraP2, band interpolation and Boltzmann transport, 4 runs (10 atoms, 12 bands): from 3 s (162 irreducible k-points) to 11 s (1,076 irreducible k-points) on 4 vCPUs (AMD EPYC), summing to 24 s.", "Together these used 81 vCPU-minutes."]}}